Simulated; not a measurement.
{"formula": "Cs2PdPt3O6", "space_group": "R-3m", "property": "orbital make-up of the electronic states", "method": {"name": "r²SCAN, with Löwdin's projections of the states", "program": "our DFT code", "known_error": "In our tests on 61 crystals, our DFT code and VASP agreed within 0.05 eV on a centre and 1 point on a share nine times in ten, but another choice of orbitals often changes a share by 10 to 60% of itself, and typically moves a centre by 0.1 eV, or by 0.3 for an early metal's d and 0.7 for a metal's p."}, "notes": ["Our DFT code projects the states on free atoms' orbitals, made orthogonal by Löwdin's method, and our own script averages over energy, so counts and shares are approximate.", "A shell's centre is the mean energy of the middle 80% of its filled states, over all its element's atoms, and its marks are the means around their 10% and 90% points. Its count includes its share of the bonds, so a formally empty shell has one too.", "What a shell has below the lowest energy that is counted, as in the 2s bands of N, O and F, is left out, so its count can be short.", "Energies are from the valence-band top, and states are counted down to −12 eV, or −17 for Cs 5p. A shell may have gaps between its marks, so its centre is a mean and needn't be a level. Weight in a distant band can pull a mark far out, and the centre too.", "The shares of the highest filled and the lowest empty state are means over any states that are degenerate with them. Those within 0.3 eV can differ, since a flatter band nearby can outweigh that state.", "The rest of the states lies in shells that aren't named, such as most elements' outer s, or in no orbital, as between the atoms. Most metals' empty p shells aren't projected on, so their neighbours' counts and shares take in part of that weight.", "The empty d shell of Cs isn't projected on, so the other atoms' shares take in part of that weight.", "These states are calculated without spin–orbit coupling, which would split Cs 5p and Pt 5d, and could mix or swap the make-up of the band edges.", "The remaining notes are on the crystal's structure and ground state.", "With spin–orbit coupling a gap in r²SCAN is usually too narrow, so it needn't be nearer the real one than the gap without."], "caution": "The crystal's structure or ground state is in some doubt; see the notes after the results.", "structure": {"cell": {"a": 6.264, "c": 19.402}, "sites": [["Cs", "6c", 0, 0, 0.1791], ["Pd", "3a", 0, 0, 0], ["Pt", "9e", 0.5, 0, 0], ["O", "18h", 0.1652, 0.8348, 0.6174]], "relaxed_in": "r²SCAN", "starting_structure": "a calculated one, made by putting other elements into a structure from the Materials Project or the Crystallography Open Database and relaxing it with the learned potential PET-OMat"}, "values": {"filled_shells": {"Cs 5p": {"electrons_per_atom": 5.9, "centre_eV": -9.45, "lower_mark_eV": -10.2, "upper_mark_eV": -8.4}, "Pd 4d": {"electrons_per_atom": 8.0, "centre_eV": -4.71, "lower_mark_eV": -7.4, "upper_mark_eV": -2.5}, "Pt 5d": {"electrons_per_atom": 8.3, "centre_eV": -2.74, "lower_mark_eV": -6.8, "upper_mark_eV": -0.7}, "O 2p": {"electrons_per_atom": 4.9, "centre_eV": -5.03, "lower_mark_eV": -7.4, "upper_mark_eV": -1.7}}, "shares_within_0.3_eV_of_the_valence_band_top_percent": {"Pt 5d": 75, "O 2p": 12, "Pd 4d": 1, "the rest": 11}, "shares_within_0.3_eV_of_the_conduction_band_bottom_percent": {"O 2p": 46, "Pd 4d": 40, "Pt 5d": 8, "the rest": 7}, "shares_of_the_highest_filled_state_percent": {"Pt 5d": 73, "O 2p": 13, "Pd 4d": 2, "the rest": 12}, "shares_of_the_lowest_empty_state_percent": {"O 2p": 42, "Pd 4d": 39, "Pt 5d": 9, "the rest": 9}}, "ground_state": {"method": "r²SCAN", "program": "our DFT code", "energy_above_hull_meV_per_atom": 66, "magnetic_order": "none"}, "notes_on_the_results": {"notes": ["The highest energy at which Cs 5p holds most of the states is −8.67 eV, and the next band begins 0.55 eV above that.", "The remaining notes are on the crystal's structure and ground state.", "In r²SCAN, a gap as narrow as this crystal's is often half the real one, or less."]}, "run_times": {"this_property": ["Our DFT code, r²SCAN single point with density of states (12 atoms, 6×6×6 k-mesh, 11×11×11 k-mesh for the density of states): 25 s on 16 vCPUs (Intel Xeon)."]}}